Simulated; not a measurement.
{"material": "amorphous Si₀.₉Al₀.₁O₁.₉₅ on InGaAs₂", "family": "amorphous insulators on silicon, germanium and other cubic channels", "design": {"channel": "InGaAs2", "host": "Si", "guest": "Al", "share": 0.1, "nitrogen": 0}, "what": "one periodic stack of amorphous Si₀.₉Al₀.₁O₁.₉₅ and InGaAs₂(001), with two interfaces", "formula": "Al6Ga24In24As40O119Si49", "method": "A stack is periodic, with two abrupt interfaces on InGaAs₂(001), and has no native oxide, interlayer, hydrogen or fixed charge. Both of the channel's faces end in Ga and In. The insulator has just enough extra anions to take the electrons of the faces' cut bonds. The channel is an unstrained, ordered cell of eight atoms, and not a random alloy. The insulator was melted and quenched between the faces by the learned potential PET-MAD, with every mass set to 25 u, under restraints that keep the channel whole, its back bonds free of anions, the anions apart and the film unpolarised. Then r²SCAN relaxed it for up to about eight steps at one k-point, with the channel's inner planes held, and lined up the two sides by the potentials at their atoms. The insulator's edges are medians over 6 cells of the glass alone, which PET-MAD quenched and r²SCAN relaxed. They are from PBE0 with 1/ε∞ of exact exchange, in one snapshot of PET-MAD's zero-point and 300 K vibrations. The channel's edges are HSE06's at r²SCAN's lattice, with the valence edge raised as spin–orbit coupling raises r²SCAN's. The code is our DFT code, but for the channel's lattice and spin–orbit shift and the glass's ε∞, which are VASP's.", "check_against_measurements": {"summary": "This method failed its check, against internal photoemission from one group on 12 channels and photoemission from seven groups on silicon. Between channels, a change in the insulator's conduction edge over the channel's valence edge was 0.68 eV off (root mean square), where 0.5 was allowed and predicting no change gives 0.70. A change of insulator was 0.69 eV off for electrons, against 0.64, and 0.87 for holes, against 0.92. Without silica, both were about twice as far off as predicting no change. Against internal photoemission, the conduction edges of insulators other than silica lay 0.5 eV too low on silicon, on average, and 0.5 eV too high on germanium. Barriers for holes were 0.7 eV too high on average, and Al₂O₃'s and HfO₂'s on silicon 0.9 to 2.3 eV too high. Nine of the alloy channels weren't compared, SiGe among them. The channel's gap, which the barrier for electrons subtracts, is unchecked, as are the density, the permittivity and the bonds.", "properties": {}}, "caveats": ["The potential feels no long-range field, and it sets where the ions near the interface end up, and so the interface's dipole. Melting eight pairs again in r²SCAN moved their mean barriers by up to 0.7 eV, and the standard errors leave that out.", "A stack has a gap if r²SCAN gives it over 0.3 eV at its one k-point. The others are averaged in, and the mean is unsound if they are the majority.", "By our own rule, a cell is partly crystallised if its cations' strongest Bragg peak is over half a perfect crystal's. Glassy ones have 0.15 to 0.4 of it, and some lie between.", "The hybrid's gaps of these glasses can miss those of real films by about 2 eV either way. Silica's is 9.9 eV against a measured 8.9 (Afanas'ev and Stesmans, 2000)."], "this_stack": {"electron_barrier_ev": 4.82, "hole_barrier_ev": 3.976, "r2scan_gap_at_one_k_point_ev": 1.555}, "mean_of_all_stacks": {"electron_barrier_ev": 4.915, "hole_barrier_ev": 3.881, "percent_with_a_gap": 90.0}, "partly_crystallised": false, "strongest_bragg_peak_of_the_cations": 0.182, "mean_atom_of_the_channel_faces": {"bonds_to_insulator_anions": 2.062, "bonds_to_insulator_cations": 0.375, "bonds_along_the_face": 0.0, "share_with_under_four_bonds": 0.0}, "largest_force_left_ev_angstrom": 0.085, "quench_ps": 13.8, "structure_from_learned_potential": {"lattice_angstrom": [[11.782, 0.0, 0.0], [0.0, 11.782, 0.0], [0.0, 0.0, 34.46]], "sites_fractional": [["Ga", 0.0207, 0.0279, 0.4291], ["In", 0.2978, 0.3195, 0.4233], ["Ga", 0.9867, 0.5081, 0.4195], ["In", 0.2704, 0.7634, 0.432], ["Ga", 0.4857, 0.0061, 0.4233], ["In", 0.778, 0.2878, 0.4306], ["Ga", 0.4691, 0.4649, 0.4226], ["In", 0.7453, 0.7429, 0.4237], ["As", 0.1162, 0.3833, 0.3827], ["As", 0.3734, 0.1367, 0.3835], ["As", 0.1198, 0.8764, 0.3887], ["As", 0.3878, 0.63, 0.3847], ["As", 0.6188, 0.3706, 0.3838], ["As", 0.8888, 0.1375, 0.3867], ["As", 0.6128, 0.8787, 0.3835], ["As", 0.8818, 0.6362, 0.3778], ["Ga", 0.0026, 0.2534, 0.3421], ["In", 0.2484, 1.0, 0.343], ["Ga", 0.0081, 0.7564, 0.3416], ["In", 0.2525, 0.5077, 0.3414], ["Ga", 0.5031, 0.2459, 0.3422], ["In", 0.7538, 0.0062, 0.3441], ["Ga", 0.5021, 0.7527, 0.3418], ["In", 0.7467, 0.4991, 0.3411], ["As", 0.1151, 0.125, 0.2992], ["As", 0.385, 0.375, 0.2992], ["As", 0.1151, 0.625, 0.2992], ["As", 0.385, 0.875, 0.2992], ["As", 0.6151, 0.125, 0.2992], ["As", 0.885, 0.375, 0.2992], ["As", 0.6151, 0.625, 0.2992], ["As", 0.885, 0.875, 0.2992], ["Ga", 0.0, 0.0, 0.2564], ["In", 0.25, 0.25, 0.2564], ["Ga", 0.0, 0.5, 0.2564], ["In", 0.25, 0.75, 0.2564], ["Ga", 0.5, 0.0, 0.2564], ["In", 0.75, 0.25, 0.2564], ["Ga", 0.5, 0.5, 0.2564], ["In", 0.75, 0.75, 0.2564], ["As", 0.1151, 0.375, 0.2137], ["As", 0.385, 0.125, 0.2137], ["As", 0.1151, 0.875, 0.2137], ["As", 0.385, 0.625, 0.2137], ["As", 0.6151, 0.375, 0.2137], ["As", 0.885, 0.125, 0.2137], ["As", 0.6151, 0.875, 0.2137], ["As", 0.885, 0.625, 0.2137], ["Ga", 0.0, 0.25, 0.1709], ["In", 0.25, 0.0, 0.1709], ["Ga", 0.0, 0.75, 0.1709], ["In", 0.25, 0.5, 0.1709], ["Ga", 0.5, 0.25, 0.1709], ["In", 0.75, 0.0, 0.1709], ["Ga", 0.5, 0.75, 0.1709], ["In", 0.75, 0.5, 0.1709], ["As", 0.1151, 0.125, 0.1282], ["As", 0.385, 0.375, 0.1282], ["As", 0.1151, 0.625, 0.1282], ["As", 0.385, 0.875, 0.1282], ["As", 0.6151, 0.125, 0.1282], ["As", 0.885, 0.375, 0.1282], ["As", 0.6151, 0.625, 0.1282], ["As", 0.885, 0.875, 0.1282], ["Ga", 0.99, 0.0077, 0.0885], ["In", 0.2502, 0.255, 0.0845], ["Ga", 0.9878, 0.5086, 0.0851], ["In", 0.2368, 0.7634, 0.0858], ["Ga", 0.4987, 0.0016, 0.0882], ["In", 0.7526, 0.2549, 0.0831], ["Ga", 0.5012, 0.4951, 0.086], ["In", 0.7541, 0.749, 0.0836], ["As", 0.1183, 0.4004, 0.0447], ["As", 0.3976, 0.128, 0.0443], ["As", 0.1069, 0.9013, 0.0452], ["As", 0.3762, 0.6238, 0.0502], ["As", 0.6172, 0.3846, 0.0371], ["As", 0.904, 0.1378, 0.0427], ["As", 0.6181, 0.8883, 0.0455], ["As", 0.8831, 0.6317, 0.0337], ["Ga", 0.0531, 0.2606, 0.9996], ["In", 0.2435, 0.0346, 0.0015], ["Ga", 0.0123, 0.7753, 0.9973], ["In", 0.2353, 0.5416, 0.9992], ["Ga", 0.5232, 0.2322, 0.9979], ["In", 0.7454, 0.0301, 0.0061], ["Ga", 0.4757, 0.7687, 0.0152], ["In", 0.705, 0.5444, 0.9908], ["O", 0.3544, 0.8692, 0.8643], ["O", 0.139, 0.7867, 0.7476], ["Si", 0.9741, 0.2742, 0.6236], ["Al", 0.2141, 0.7019, 0.7783], ["O", 0.3329, 0.0269, 0.736], ["Si", 0.488, 0.7604, 0.6459], ["O", 0.3207, 0.0434, 0.6565], ["Si", 0.94, 0.2188, 0.9173], ["O", 0.1603, 0.7127, 0.9804], ["O", 0.7404, 0.192, 0.6998], ["O", 0.4123, 0.0147, 0.5487], ["O", 0.0248, 0.4294, 0.5189], ["Si", 0.8366, 0.9378, 0.4876], ["Si", 0.2839, 0.2968, 0.9526], ["O", 0.8412, 0.7083, 0.5488], ["O", 0.9154, 0.9242, 0.7569], ["O", 0.0643, 0.2098, 0.5175], ["O", 0.3405, 0.2795, 0.833], ["Al", 0.4589, 0.6905, 0.7337], ["Al", 0.7045, 0.1161, 0.9273], ["O", 0.1714, 0.1473, 0.8541], ["Si", 0.1947, 0.2718, 0.7398], ["Si", 0.1458, 0.8632, 0.5689], ["O", 0.1371, 0.9348, 0.8695], ["O", 0.9768, 0.0492, 0.834], ["O", 0.4022, 0.8933, 0.4529], ["O", 0.9897, 0.5856, 0.4661], ["Si", 0.8205, 0.8681, 0.9327], ["O", 0.7705, 0.0983, 0.8092], ["O", 0.6957, 0.5893, 0.4465], ["O", 0.8977, 0.4041, 0.4525], ["Si", 0.6017, 0.5456, 0.6127], ["O", 0.5417, 0.5451, 0.7363], ["Si", 0.3041, 0.4303, 0.6528], ["O", 0.2365, 0.9677, 0.8023], ["Si", 0.9643, 0.3649, 0.8488], ["O", 0.4559, 0.4471, 0.8617], ["Si", 0.9665, 0.0355, 0.7353], ["O", 0.1706, 0.3394, 0.5689], ["O", 0.5118, 0.1557, 0.6954], ["Si", 0.596, 0.6036, 0.4779], ["O", 0.3488, 0.8457, 0.9983], ["O", 0.3547, 0.5881, 0.5466], ["Si", 0.3986, 0.7676, 0.8922], ["O", 0.9319, 0.8275, 0.9561], ["O", 0.1074, 0.9945, 0.7311], ["O", 0.2618, 0.1394, 0.5802], ["O", 0.6041, 0.3557, 0.7113], ["O", 0.9867, 0.8293, 0.6954], ["O", 0.2727, 0.2595, 0.9077], ["O", 0.8707, 0.1971, 0.6372], ["O", 0.5541, 0.2472, 0.8535], ["Si", 0.2328, 0.8816, 0.84], ["O", 0.5063, 0.3834, 0.7919], ["Si", 0.2933, 0.698, 0.5254], ["O", 0.0141, 0.1032, 0.907], ["O", 0.4144, 0.2796, 0.9652], ["O", 0.1934, 0.933, 0.9564], ["O", 0.3855, 0.8385, 0.6308], ["O", 0.3353, 0.6641, 0.7563], ["O", 0.9832, 0.3863, 0.6517], ["O", 0.1134, 0.5758, 0.778], ["Si", 0.4767, 0.8315, 0.4885], ["O", 0.905, 0.4995, 0.7808], ["O", 0.7091, 0.8024, 0.9494], ["O", 0.6032, 0.9544, 0.5833], ["O", 0.1884, 0.4556, 0.6758], ["O", 0.4534, 0.6908, 0.6837], ["Si", 0.0626, 0.4144, 0.6885], ["O", 0.5545, 0.7816, 0.754], ["Si", 0.9013, 0.1361, 0.8082], ["O", 0.2024, 0.7421, 0.5569], ["O", 0.7597, 0.8034, 0.7262], ["O", 0.9519, 0.258, 0.9619], ["O", 0.2091, 0.3187, 0.4728], ["Si", 0.2114, 0.2476, 0.6017], ["Si", 0.876, 0.8339, 0.5659], ["O", 0.2171, 0.3802, 0.768], ["O", 0.0067, 0.5199, 0.7123], ["O", 0.616, 0.5169, 0.6584], ["Si", 0.1642, 0.1948, 0.4845], ["O", 0.3105, 0.53, 0.6197], ["O", 0.954, 0.3074, 0.5783], ["O", 0.6424, 0.1516, 0.9744], ["O", 0.6099, 0.8133, 0.6469], ["Si", 0.6495, 0.0823, 0.7867], ["Si", 0.052, 0.3214, 0.5452], ["O", 0.4146, 0.4427, 0.6804], ["O", 0.8418, 0.9302, 0.5345], ["O", 0.5677, 0.9144, 0.5075], ["O", 0.9618, 0.9553, 0.4695], ["Si", 0.5421, 0.4646, 0.6947], ["O", 0.5326, 0.7642, 0.9056], ["Si", 0.4007, 0.5564, 0.8404], ["Si", 0.6154, 0.7071, 0.9385], ["Si", 0.8948, 0.81, 0.7309], ["Si", 0.5487, 0.0006, 0.5451], ["O", 0.6363, 0.6199, 0.5229], ["O", 0.2796, 0.5229, 0.8216], ["O", 0.5587, 0.1075, 0.4525], ["O", 0.9325, 0.6965, 0.7533], ["O", 0.8322, 0.6585, 0.8333], ["O", 0.2409, 0.4258, 0.9563], ["O", 0.3941, 0.7914, 0.5228], ["Al", 0.3698, 0.1192, 0.6969], ["O", 0.5564, 0.0513, 0.82], ["O", 0.077, 0.3051, 0.7169], ["O", 0.7895, 0.9997, 0.9463], ["Si", 0.93, 0.4858, 0.4915], ["O", 0.2732, 0.1283, 0.503], ["Si", 0.6144, 0.2178, 0.7162], ["O", 0.6053, 0.1171, 0.5292], ["O", 0.2013, 0.7589, 0.8243], ["O", 0.2146, 0.8561, 0.6797], ["O", 0.5487, 0.6792, 0.9793], ["Si", 0.2251, 0.0373, 0.7624], ["Si", 0.174, 0.4635, 0.8011], ["O", 0.6946, 0.5105, 0.7964], ["O", 0.8233, 0.508, 0.5199], ["O", 0.0811, 0.4178, 0.831], ["O", 0.6813, 0.5869, 0.9331], ["Si", 0.9879, 0.5736, 0.7543], ["O", 0.8143, 0.8506, 0.606], ["O", 0.6181, 0.196, 0.7631], ["Si", 0.5275, 0.1115, 0.8611], ["Si", 0.6545, 0.1322, 0.4856], ["O", 0.5104, 0.4651, 0.5893], ["Si", 0.8108, 0.1155, 0.6692], ["O", 0.5338, 0.7248, 0.4665], ["Si", 0.7569, 0.6033, 0.5451], ["Si", 0.6689, 0.8488, 0.7597], ["O", 0.7825, 0.8221, 0.4723], ["O", 0.1966, 0.2096, 0.9791], ["O", 0.6539, 0.9847, 0.7539], ["O", 0.2922, 0.2433, 0.7096], ["O", 0.1917, 0.9582, 0.5385], ["O", 0.505, 0.5032, 0.4719], ["Al", 0.7926, 0.7935, 0.8423], ["O", 0.6994, 0.26, 0.4806], ["O", 0.9199, 0.0607, 0.6931], ["O", 0.4941, 0.5976, 0.8084], ["Al", 0.6901, 0.9143, 0.6215], ["O", 0.5, 0.6541, 0.6095], ["O", 0.9944, 0.3209, 0.8915], ["O", 0.1256, 0.1289, 0.4455], ["Si", 0.2928, 0.1956, 0.8672], ["O", 0.8235, 0.8543, 0.886], ["O", 0.0128, 0.841, 0.5699], ["O", 0.8578, 0.4513, 0.8507], ["O", 0.1785, 0.1646, 0.7694], ["O", 0.9484, 0.1387, 0.764], ["Si", 0.2809, 0.92, 0.644], ["O", 0.8074, 0.203, 0.9082], ["O", 0.3201, 0.7566, 0.9302], ["O", 0.7188, 0.8395, 0.8037], ["Si", 0.4671, 0.3356, 0.8344], ["Si", 0.1159, 0.8572, 0.7103], ["O", 0.9213, 0.263, 0.8221], ["O", 0.3765, 0.6496, 0.8715], ["Si", 0.0743, 0.0574, 0.8675], ["O", 0.7171, 0.5641, 0.5895], ["O", 0.3923, 0.1009, 0.8714], ["O", 0.6027, 0.0677, 0.8962], ["O", 0.1878, 0.9127, 0.61], ["Si", 0.2855, 0.059, 0.543], ["O", 0.3027, 0.3106, 0.6297], ["Si", 0.2528, 0.8136, 0.9654], ["O", 0.0983, 0.2127, 0.6264], ["O", 0.248, 0.6766, 0.4823], ["Si", 0.8183, 0.5342, 0.8159], ["Si", 0.5647, 0.5056, 0.783], ["O", 0.7308, 0.0248, 0.6508], ["Si", 0.4047, 0.5564, 0.5878], ["O", 0.7619, 0.0489, 0.4758]]}, "structure_after_r2scan": {"lattice_angstrom": [[11.782, 0.0, 0.0], [0.0, 11.782, 0.0], [0.0, 0.0, 34.46]], "sites_fractional": [["Ga", 0.025, 0.0156, 0.4287], ["In", 0.2405, 0.2542, 0.4181], ["Ga", 0.9862, 0.5053, 0.4229], ["In", 0.2796, 0.7578, 0.4356], ["Ga", 0.4895, 0.9973, 0.4273], ["In", 0.7854, 0.2727, 0.4329], ["Ga", 0.531, 0.4988, 0.4185], ["In", 0.7404, 0.7383, 0.4236], ["As", 0.1103, 0.388, 0.3809], ["As", 0.3831, 0.1249, 0.3831], ["As", 0.1263, 0.8667, 0.39], ["As", 0.3958, 0.6298, 0.3857], ["As", 0.6294, 0.356, 0.3833], ["As", 0.8949, 0.131, 0.3871], ["As", 0.6114, 0.8766, 0.3846], ["As", 0.8839, 0.6321, 0.3801], ["Ga", 0.9998, 0.2515, 0.3411], ["In", 0.2468, 0.9953, 0.3426], ["Ga", 0.0076, 0.7544, 0.3419], ["In", 0.2575, 0.5093, 0.3419], ["Ga", 0.5007, 0.247, 0.3409], ["In", 0.7531, 0.0047, 0.3445], ["Ga", 0.502, 0.7533, 0.341], ["In", 0.7487, 0.498, 0.341], ["As", 0.1151, 0.125, 0.2992], ["As", 0.385, 0.375, 0.2992], ["As", 0.1151, 0.625, 0.2992], ["As", 0.385, 0.875, 0.2992], ["As", 0.6151, 0.125, 0.2992], ["As", 0.885, 0.375, 0.2992], ["As", 0.6151, 0.625, 0.2992], ["As", 0.885, 0.875, 0.2992], ["Ga", 0.0, 0.0, 0.2564], ["In", 0.25, 0.25, 0.2564], ["Ga", 0.0, 0.5, 0.2564], ["In", 0.25, 0.75, 0.2564], ["Ga", 0.5, 0.0, 0.2564], ["In", 0.75, 0.25, 0.2564], ["Ga", 0.5, 0.5, 0.2564], ["In", 0.75, 0.75, 0.2564], ["As", 0.1151, 0.375, 0.2137], ["As", 0.385, 0.125, 0.2137], ["As", 0.1151, 0.875, 0.2137], ["As", 0.385, 0.625, 0.2137], ["As", 0.6151, 0.375, 0.2137], ["As", 0.885, 0.125, 0.2137], ["As", 0.6151, 0.875, 0.2137], ["As", 0.885, 0.625, 0.2137], ["Ga", 0.0, 0.25, 0.1709], ["In", 0.25, 0.0, 0.1709], ["Ga", 0.0, 0.75, 0.1709], ["In", 0.25, 0.5, 0.1709], ["Ga", 0.5, 0.25, 0.1709], ["In", 0.75, 0.0, 0.1709], ["Ga", 0.5, 0.75, 0.1709], ["In", 0.75, 0.5, 0.1709], ["As", 0.1151, 0.125, 0.1282], ["As", 0.385, 0.375, 0.1282], ["As", 0.1151, 0.625, 0.1282], ["As", 0.385, 0.875, 0.1282], ["As", 0.6151, 0.125, 0.1282], ["As", 0.885, 0.375, 0.1282], ["As", 0.6151, 0.625, 0.1282], ["As", 0.885, 0.875, 0.1282], ["Ga", 0.9946, 0.0026, 0.0884], ["In", 0.254, 0.2507, 0.0839], ["Ga", 0.9919, 0.5036, 0.0845], ["In", 0.2408, 0.758, 0.0858], ["Ga", 0.5026, 0.9974, 0.088], ["In", 0.7535, 0.2521, 0.0834], ["Ga", 0.5037, 0.491, 0.0858], ["In", 0.7575, 0.7444, 0.0837], ["As", 0.1184, 0.3895, 0.0434], ["As", 0.3967, 0.1176, 0.0438], ["As", 0.1089, 0.892, 0.0447], ["As", 0.3736, 0.6126, 0.0499], ["As", 0.6144, 0.3719, 0.037], ["As", 0.9035, 0.1306, 0.0436], ["As", 0.6188, 0.8797, 0.0454], ["As", 0.8848, 0.6223, 0.0343], ["Ga", 0.0546, 0.2406, 0.0002], ["In", 0.2478, 0.0168, 0.9998], ["Ga", 0.0162, 0.7606, 0.9979], ["In", 0.2375, 0.526, 0.9974], ["Ga", 0.5251, 0.2145, 0.9969], ["In", 0.7497, 0.0182, 0.0061], ["Ga", 0.479, 0.7547, 0.0158], ["In", 0.7095, 0.527, 0.9921], ["O", 0.3589, 0.8364, 0.8649], ["O", 0.1452, 0.7494, 0.7491], ["Si", 0.9748, 0.2396, 0.6268], ["Al", 0.2206, 0.6652, 0.7797], ["O", 0.3418, 0.9912, 0.7376], ["Si", 0.4928, 0.731, 0.6467], ["O", 0.325, 0.0103, 0.6585], ["Si", 0.9444, 0.185, 0.918], ["O", 0.1633, 0.6972, 0.9817], ["O", 0.7495, 0.1626, 0.7035], ["O", 0.4204, 0.0004, 0.5521], ["O", 0.0261, 0.4047, 0.5228], ["Si", 0.8417, 0.9263, 0.4883], ["Si", 0.2864, 0.2758, 0.9516], ["O", 0.8349, 0.6957, 0.5497], ["O", 0.9234, 0.8888, 0.7593], ["O", 0.0678, 0.1883, 0.5197], ["O", 0.3401, 0.2449, 0.833], ["Al", 0.4648, 0.6565, 0.7348], ["Al", 0.7059, 0.091, 0.9266], ["O", 0.1721, 0.1119, 0.8555], ["Si", 0.2056, 0.2382, 0.7413], ["Si", 0.1501, 0.8353, 0.5707], ["O", 0.1409, 0.8989, 0.8705], ["O", 0.9765, 0.0112, 0.8371], ["O", 0.4053, 0.8888, 0.4585], ["O", 1.0, 0.5701, 0.4712], ["Si", 0.823, 0.8441, 0.9336], ["O", 0.7724, 0.0631, 0.8104], ["O", 0.6696, 0.5804, 0.4423], ["O", 0.9017, 0.3944, 0.4543], ["Si", 0.6057, 0.5153, 0.6137], ["O", 0.5471, 0.5108, 0.737], ["Si", 0.3077, 0.4003, 0.6534], ["O", 0.2422, 0.9336, 0.8037], ["Si", 0.9699, 0.329, 0.8504], ["O", 0.4581, 0.4104, 0.8622], ["Si", 0.9756, 0.0007, 0.7385], ["O", 0.1711, 0.3118, 0.5728], ["O", 0.5214, 0.1165, 0.6963], ["Si", 0.5855, 0.5945, 0.4809], ["O", 0.3551, 0.8316, 0.996], ["O", 0.3649, 0.5675, 0.5472], ["Si", 0.4027, 0.7367, 0.8935], ["O", 0.9374, 0.8072, 0.9558], ["O", 0.1156, 0.9588, 0.7336], ["O", 0.2584, 0.1089, 0.5831], ["O", 0.6042, 0.3199, 0.7116], ["O", 0.9929, 0.7958, 0.6973], ["O", 0.2714, 0.2341, 0.9073], ["O", 0.8736, 0.158, 0.6393], ["O", 0.5543, 0.2121, 0.8528], ["Si", 0.2371, 0.8471, 0.8411], ["O", 0.5052, 0.3488, 0.7916], ["Si", 0.3003, 0.6786, 0.5279], ["O", 0.0173, 0.0678, 0.9089], ["O", 0.4173, 0.2537, 0.9627], ["O", 0.198, 0.9134, 0.9546], ["O", 0.3885, 0.8067, 0.6314], ["O", 0.3415, 0.6288, 0.7574], ["O", 0.9812, 0.3503, 0.6554], ["O", 0.1178, 0.5408, 0.7801], ["Si", 0.4784, 0.8251, 0.4941], ["O", 0.9084, 0.4654, 0.7828], ["O", 0.7148, 0.7775, 0.952], ["O", 0.612, 0.9495, 0.5883], ["O", 0.1901, 0.4234, 0.6755], ["O", 0.4613, 0.663, 0.6849], ["Si", 0.0673, 0.3792, 0.6904], ["O", 0.5611, 0.7454, 0.7556], ["Si", 0.9036, 0.0992, 0.8109], ["O", 0.2067, 0.7134, 0.5599], ["O", 0.7662, 0.7707, 0.7274], ["O", 0.9534, 0.2226, 0.9628], ["O", 0.2221, 0.2973, 0.4746], ["Si", 0.2124, 0.2179, 0.605], ["Si", 0.8793, 0.8187, 0.5662], ["O", 0.2262, 0.3482, 0.7691], ["O", 0.0124, 0.4835, 0.7148], ["O", 0.62, 0.4828, 0.6589], ["Si", 0.1718, 0.1772, 0.4888], ["O", 0.3145, 0.4975, 0.6193], ["O", 0.9552, 0.2756, 0.5816], ["O", 0.6455, 0.1349, 0.9734], ["O", 0.615, 0.7828, 0.6453], ["Si", 0.6514, 0.0471, 0.7881], ["Si", 0.0526, 0.2962, 0.549], ["O", 0.4168, 0.4153, 0.6814], ["O", 0.8464, 0.9164, 0.535], ["O", 0.5755, 0.9009, 0.5129], ["O", 0.9668, 0.954, 0.4712], ["Si", 0.5456, 0.4307, 0.6954], ["O", 0.5345, 0.7431, 0.9086], ["Si", 0.4063, 0.5225, 0.8417], ["Si", 0.6186, 0.6852, 0.9407], ["Si", 0.9011, 0.7759, 0.7328], ["Si", 0.5576, 0.9909, 0.5495], ["O", 0.6392, 0.5996, 0.5236], ["O", 0.2827, 0.4924, 0.8237], ["O", 0.5576, 0.1009, 0.4566], ["O", 0.9375, 0.6617, 0.7551], ["O", 0.8277, 0.6219, 0.8353], ["O", 0.2484, 0.4062, 0.9557], ["O", 0.3975, 0.777, 0.5276], ["Al", 0.3785, 0.0838, 0.6986], ["O", 0.5571, 0.0147, 0.8209], ["O", 0.0877, 0.2695, 0.7182], ["O", 0.7899, 0.9757, 0.9469], ["Si", 0.9378, 0.4681, 0.4947], ["O", 0.2754, 0.1032, 0.5061], ["Si", 0.62, 0.1829, 0.7178], ["O", 0.6129, 0.1064, 0.5323], ["O", 0.2071, 0.7237, 0.8255], ["O", 0.2211, 0.8219, 0.6817], ["O", 0.5554, 0.6597, 0.9823], ["Si", 0.2337, 0.0031, 0.7638], ["Si", 0.18, 0.4286, 0.8026], ["O", 0.6976, 0.4681, 0.7979], ["O", 0.8286, 0.4927, 0.5216], ["O", 0.0868, 0.3781, 0.8314], ["O", 0.6813, 0.5644, 0.934], ["Si", 0.9923, 0.5386, 0.7565], ["O", 0.8228, 0.8384, 0.6069], ["O", 0.6194, 0.1615, 0.7647], ["Si", 0.5272, 0.0776, 0.8616], ["Si", 0.6584, 0.1209, 0.4882], ["O", 0.5157, 0.4364, 0.5891], ["Si", 0.8181, 0.0815, 0.6738], ["O", 0.5345, 0.72, 0.471], ["Si", 0.759, 0.5851, 0.5467], ["Si", 0.6746, 0.8147, 0.7608], ["O", 0.7952, 0.8077, 0.4719], ["O", 0.1993, 0.1924, 0.9794], ["O", 0.6575, 0.9503, 0.755], ["O", 0.3044, 0.2095, 0.7116], ["O", 0.2027, 0.9281, 0.5407], ["O", 0.4946, 0.4965, 0.4707], ["Al", 0.7944, 0.7588, 0.8438], ["O", 0.7077, 0.2475, 0.4832], ["O", 0.9301, 0.0302, 0.6965], ["O", 0.4997, 0.5618, 0.8095], ["Al", 0.6961, 0.8912, 0.6245], ["O", 0.5035, 0.6231, 0.6111], ["O", 0.0027, 0.2871, 0.8932], ["O", 0.1327, 0.119, 0.4467], ["Si", 0.2926, 0.1639, 0.8679], ["O", 0.8231, 0.8237, 0.8871], ["O", 0.0166, 0.8171, 0.5684], ["O", 0.8645, 0.4167, 0.8526], ["O", 0.1886, 0.1307, 0.7707], ["O", 0.9578, 0.1024, 0.7677], ["Si", 0.2843, 0.8875, 0.6458], ["O", 0.8124, 0.173, 0.9073], ["O", 0.3193, 0.7262, 0.9305], ["O", 0.7253, 0.8062, 0.8046], ["Si", 0.4669, 0.3004, 0.8341], ["Si", 0.1224, 0.8217, 0.7122], ["O", 0.9218, 0.2257, 0.8255], ["O", 0.3908, 0.616, 0.8736], ["Si", 0.0768, 0.0209, 0.8694], ["O", 0.7199, 0.5413, 0.5904], ["O", 0.3925, 0.0694, 0.873], ["O", 0.6034, 0.0368, 0.897], ["O", 0.1881, 0.8819, 0.6126], ["Si", 0.2906, 0.0333, 0.546], ["O", 0.308, 0.2783, 0.6317], ["Si", 0.2567, 0.7943, 0.9645], ["O", 0.1008, 0.1821, 0.63], ["O", 0.2561, 0.6641, 0.4843], ["Si", 0.8201, 0.497, 0.8178], ["Si", 0.5681, 0.4692, 0.7837], ["O", 0.7358, 0.9869, 0.6593], ["Si", 0.41, 0.5276, 0.5883], ["O", 0.7601, 0.0327, 0.4767]]}, "definitions": "The barrier for holes is the channel's valence edge less the insulator's, and that for electrons is the insulator's conduction edge less the channel's. By our own rule, the glass's valence edge passes over one filled level for every 20 anions, which in oxides usually puts it 0.2 to 0.7 eV under the highest, and with nitrogen can put it further. Its conduction edge passes over up to as many empty levels that are spread over fewer than ten atoms.", "run_times": ["r²SCAN and HSE06 on the channel's crystal in our DFT code (8 atoms): 279 s on 16 vCPUs (AMD EPYC).", "melt, quench and vibrations of the glass with PET-MAD, 6 runs (118 atoms): 2,426 to 2,746 s each on 4 vCPUs (AMD EPYC).", "r²SCAN relaxation of the glass in our DFT code, 6 runs (118 atoms): 82 to 181 s each on 16 vCPUs (AMD EPYC, Intel Xeon).", "levels of the glass in our DFT code, once with HSE06 and twice with dielectric-dependent PBE0, 6 runs (118 atoms): 219 to 574 s each on 16 vCPUs (AMD EPYC, Intel Xeon).", "melt and quench of the insulator on the channel with PET-MAD, 10 runs (262 atoms): 736 to 3,142 s each on 16 vCPUs (AMD EPYC, Intel Xeon).", "r²SCAN relaxation of the stack in our DFT code, 10 runs (262 atoms): 263 to 1,569 s each on 16 vCPUs (AMD EPYC, Intel Xeon)."]}